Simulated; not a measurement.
{"formula": "Sr2GeSe4", "space_group": "Ama2", "property": "spin–orbit splittings at the band edges", "method": {"name": "r²SCAN with spin–orbit coupling", "program": "dft", "known_error": "In our tests on 11 semiconductors with no atom heavier than tellurium, r²SCAN's split-off energies were typically 5% under the measured ones (in Carrier and Wei, arXiv:cond-mat/0403409), while its gaps are usually too narrow, and its spin splittings have had only one test against measurement (Sakano et al., arXiv:1205.3005)."}, "notes": ["The bands, and so the gap, were made self-consistent with spin–orbit coupling, with no atom moved.", "Coordinates of k are in the reciprocal axes of the conventional cell.", "The remaining notes are on the crystal's structure and ground state.", "The gap in r²SCAN+rVV10 is typically 20 to 30% too narrow, by our tests."], "values": {"r²SCAN_gap_without_the_coupling_eV": 2.14, "r²SCAN_gap_with_the_coupling_eV": 2.07, "valence_top_at": "Γ", "conduction_bottom_at": "zone-boundary point k = (0, 1, 0)", "valence_spin_splitting_meV": 0, "valence_spin_splitting_coefficient_α_eV_Å": 0.09, "conduction_spin_splitting_meV": 0, "conduction_spin_splitting_coefficient_α_eV_Å": "under 0.05"}, "measured": ["Measured: band gap 2.0 eV (optical)."], "structure": {"cell": {"a": 10.279, "b": 10.539, "c": 7.425}, "sites": [["Sr", "4a", 0, 0, 0], ["Sr", "4b", 0.25, 0.1922, 0.4463], ["Ge", "4b", 0.25, 0.2751, 0.9645], ["Se", "4b", 0.25, 0.0765, 0.8127], ["Se", "4b", 0.25, 0.4314, 0.7354], ["Se", "8c", 0.0604, 0.2827, 0.1443]], "relaxed_in": "r²SCAN+rVV10", "starting_structure": "a measured one from the Crystallography Open Database"}, "ground_state": {"method": "r²SCAN+rVV10", "program": "dft", "energy_above_hull_meV_per_atom": 0, "magnetic_order": "none"}, "notes_on_the_results": {"notes": ["Without the coupling, neither edge is a threefold level that lies clear of the other bands, so no split-off energy is given.", "Spins at the valence edge: the band's two branches lie within 1 meV of each other. Near Γ they part by 2αk, with a linear coefficient α of 0.09 eV Å along [0 1 0] and next to nothing across it. The spins keep mostly to one axis, along [1 0 0]. Their component along it makes up 94% of their squared length, with each direction of k weighted by its splitting squared.", "Spins at the conduction edge: the band's two branches lie within 1 meV of each other. Near the zone-boundary point k = (0, 1, 0) they have no splitting that is linear in k, or one with a coefficient under 0.05 eV Å."]}, "run_times": {"this_property": ["r²SCAN single point, 2 runs (14 atoms): 11 s (32 k-points) and 21 s (96 k-points) on 4 vCPUs (AMD EPYC).", "r²SCAN single point with band energies (14 atoms, 32 k-points, bands at 54 k-points): 17 s on 16 vCPUs (AMD EPYC).", "r²SCAN single point with band energies (14 atoms, 32 k-points, bands at 8 k-points): 16 s on 4 vCPUs (AMD EPYC).", "r²SCAN+SOC single point with band energies (14 atoms, 32 k-points, with a search for the band edges): 5.0 min on 16 vCPUs (AMD EPYC).", "Together these used 88 vCPU-minutes."]}}